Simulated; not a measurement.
{"formula": "Mg5PdAu2", "space_group": "Pbam", "property": "Bader charges", "method": {"name": "r²SCAN, with Bader's analysis of the density", "program": "our DFT code", "known_error": "In our tests on over 100 crystals, our DFT code's and VASP's mean charges of an element differed by 0.01 e in the median, and by about 0.3 e at most, in perchlorates, where our DFT code's match a calculation with all the electrons."}, "notes": ["Sites are numbered by element in the order of the structure's list, and are given only where an element's atoms differ by 0.05 e or more.", "A Bader charge is not an oxidation state: in a salt it's usually smaller, and in an alloy it also counts how the atoms share the space.", "Our own script averages the atoms' charges, and gives any maximum of the density on a bond between two like atoms of a non-metal or metalloid to those atoms.", "Electrons between the atoms, as in an electride, count as an atom's unless the density has a maximum there.", "The values leave out spin–orbit coupling."], "structure": {"cell": {"a": 5.74, "b": 11.196, "c": 4.445}, "sites": [["Mg", "2a", 0, 0, 0], ["Mg", "4g", 0.1076, 0.2669, 0], ["Mg", "4h", 0.1719, 0.6073, 0.5], ["Pd", "2c", 0, 0.5, 0], ["Au", "4h", 0.1583, 0.8634, 0.5]], "relaxed_in": "r²SCAN", "starting_structure": "a calculated one from the Alexandria database"}, "values": {"mean_charges_e": {"Mg": 1.53, "Pd": -2.62, "Au": -2.53}, "charges_of_unlike_sites_e": {"Mg1": 1.55, "Mg2": 1.5, "Mg3": 1.56}, "mean_basin_volumes_Å3": {"Mg": 6.4, "Pd": 35.8, "Au": 37.5}}, "ground_state": {"method": "r²SCAN", "program": "our DFT code", "energy_above_hull_meV_per_atom": 33, "magnetic_order": "none"}, "run_times": {"this_property": ["Our DFT code, r²SCAN single point with Bader charges (16 atoms, 336 k-points): 19 s on 16 vCPUs (AMD EPYC)."]}}